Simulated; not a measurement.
{"formula": "PdRuF6", "space_group": "R-3", "property": "band gap and magnetic moments under pressure", "method": {"name": "r²SCAN, from cells of slightly less and more volume with the shape and atoms relaxed, at 0 K", "program": "dft", "known_error": "In our tests of r²SCAN on nine mostly stiff crystals without moments, the gap's dE/d ln V was on average 1.0 eV from the measured one and its dE/dP 7 meV per GPa, though a soft crystal's error per GPa can be many times that, and those tests say nothing of a magnet's slopes."}, "notes": ["The remaining notes are on the crystal's structure and ground state.", "r²SCAN can choose the wrong magnetic order, or give one to a crystal that really has none."], "caution": "Some of these results are doubtful; see the notes after them.", "values": {"gap_slope_with_pressure_meV_per_GPa": -10.0, "gap_slope_with_log_volume_eV": 0.36, "least_direct_gap_slope_with_log_volume_eV": 0.16, "log_moment_slope_with_log_volume": 0.13, "hydrostatic_bulk_modulus_GPa": 36.0}, "structure": {"cell": {"a": 5.048, "c": 14.259}, "sites": [["Pd", "3a", 0, 0, 0], ["Ru", "3b", 0, 0, 0.5], ["F", "18f", -0.0066, 0.3052, 0.579]], "relaxed_in": "r²SCAN", "starting_structure": "a calculated one, made by putting other elements into a structure from the Materials Project or the Crystallography Open Database and relaxing it with the learned potential PET-OMat"}, "ground_state": {"method": "r²SCAN", "program": "dft", "energy_above_hull_meV_per_atom": 0, "band_gap_eV": 0.5, "magnetic_order": "antiferromagnetic", "kind_of_order_is_decided_in_this_method": false}, "notes_on_the_results": {"notes": ["With 2% less and more volume (steps of 0.02 in ln V), and the shape and atoms relaxed, in the same magnetic order, the pressure changes by +0.80 and −0.64 GPa, which is a bulk modulus of 36.0 GPa. Each 1% of volume changes a by 0.47% and c by 0.06%.", "The r²SCAN gap changes by −7 meV when squeezed and by +7 meV when stretched, so dE/d ln V is 0.36 eV and dE/dP is −10.0 meV per GPa.", "The least direct gap changes by −3 meV when squeezed and by +4 meV when stretched, so its dE/d ln V is 0.16 eV and its dE/dP is −4.4 meV per GPa.", "The integral of the spin density's size, which is 0.45 μB per atom, changes by −0.26% when squeezed and by +0.24% when stretched, so d ln m/d ln V is 0.13.", "A slope of under 1 eV in the volume is within the method's error, so even its sign is unsure.", "The remaining notes are on the crystal's structure and ground state.", "The magnetic order is undecided, since the states that were compared may fill their orbitals differently.", "In its magnetic order, a distortion strains the crystal by up to 0.4% and shifts atoms by up to 0.02 Å, which is averaged out in the structure that is given.", "Without a U, the gap in r²SCAN of a compound with moments on an open d shell can be several times too narrow.", "The ground state leaves out spin–orbit coupling, which is strong on Ru, and can change or remove the moments, and with them the order and any gap."]}, "run_times": {"this_property": ["r²SCAN relaxation in a fixed cell, 11 runs (16 atoms, 192 k-points, spin-polarised): from 25 s (1 step) to 67 s (5 steps) on 16 vCPUs (AMD EPYC), summing to 7.8 min.", "r²SCAN single point with band energies, 3 runs (16 atoms, 192 k-points, spin-polarised): from 21 s (bands at 72 k-points) to 27 s (bands at 94 k-points) on 16 vCPUs (AMD EPYC), summing to 71 s.", "Together these used 2.4 vCPU-hours."]}}